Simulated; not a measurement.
{"formula": "Ta3Rh4In", "space_group": "Pmma", "property": "optical response and colour of a metal", "method": {"name": "r²SCAN", "program": "dft", "known_error": "In our tests on 21 metals, its reflectance near 633 nm missed the measured one by 4 percentage points in the median, but by 19 to 28 in copper, TiN and AuAl₂, and in an earlier test by 38 in VN."}, "notes": ["The spectrum is that of independent particles, without local fields or spin–orbit coupling. The free electrons' damping isn't calculated, but taken as 0.1 eV. The transitions between bands are smeared by 0.1 eV, and their lifetimes, which would smooth peaks and dips, are left out.", "A reflectance is a flat surface's at normal incidence, and the colour is that of its mirror reflection in daylight. They and ε are means over polarisations. The film is free-standing and has that mean ε, and the sunlight is AM1.5G. The sphere is far smaller than the wavelength, and a value for a range is a mean over photon energy.", "The lowest plasmon is taken as the first energy at which ε₁ rises through zero with an ε₂ under 2, or under 5 if that zero is sharp. The strongest peak of energy loss can lie far higher. Over 8 eV ε₁ often grazes zero, so the plasmon can be many eV wide, and another zero could have counted. Its energy hasn't been tested against measurement."], "values": {"unscreened_plasma_energy_of_free_electrons_eV": 2.98, "least_unscreened_plasma_energy_over_polarisations_eV": 2.52, "polarisation_of_plasmon_and_onset": "along b", "lowest_plasmon_eV": 14.27, "interband_onset_eV": null, "reflectance_percent": {"450 nm": 51, "550 nm": 54, "633 nm": 57, "650 nm": 57}, "permittivity_at_633_nm": {"ε1": 0.32, "ε2": 24}, "interband_ε2": {"0.5 eV": 96, "0.75 eV": 63, "1 eV": 51, "1.25 eV": 37, "1.5 eV": 32, "2 eV": 24, "3 eV": 18, "5 eV": 13}, "colour_CIELAB": {"L*": 78, "a*": 2, "b*": 3, "C*": 3}, "sunlight_absorbed_by_an_opaque_piece_percent": 40, "daylight_through_a_10_nm_film_percent": 21, "width_of_hyperbolic_range_eV": 0.0, "absorption_of_a_small_sphere_in_water_um2_per_um3": {"400 to 700 nm": 12, "700 to 1350 nm": 4.2}, "mean_interband_ε2_from_800_to_2500_nm": 52}, "structure": {"cell": {"a": 9.159, "b": 5.793, "c": 4.78}, "sites": [["Ta", "2a", 0, 0, 0], ["Ta", "2e", 0.25, 0, 0.392], ["Ta", "2f", 0.25, 0.5, 0.4024], ["Rh", "4h", 0, 0.2456, 0.5], ["Rh", "4k", 0.25, 0.2466, 0.8802], ["In", "2b", 0, 0.5, 0]], "relaxed_in": "r²SCAN", "starting_structure": "a calculated one from the Alexandria database"}, "ground_state": {"method": "r²SCAN", "program": "dft", "energy_above_hull_meV_per_atom": 69, "magnetic_order": "none"}, "notes_on_the_results": {"notes": ["The free electrons' plasma energy is 2.98 eV (3.1 along a, 3.2 along b and 2.5 along c). The plasmon is given for light polarised along b, where the crystal conducts best. That polarisation's ε₁ first rises through zero at 0.73 eV, but with an ε₂ of 55 that is too damped to count as a plasmon. The lowest zero that is sharp, or has little loss, is the plasmon at 14.27 eV.", "For light polarised along b, the ε₂ of the transitions between bands is already over 1 at 0.3 eV, the lowest energy that is looked at, so no onset is given. A clear window, in which it stays under 1 just above the plasmon, is looked for only where the plasmon lies under 5 eV.", "At 633 nm, by axis, ε is 0.80 + 21i along a, −5.3 + 28i along b and 5.4 + 24i along c. Depending on the polarisation, it reflects 54% along a, 62% along b and 54% along c, a contrast of 9 points by the unrounded values.", "The absorption of a small sphere of it in water has no strong, clear peak between 0.5 and 5 eV, but rises to 41 μm² per μm³ by 5 eV. The sphere's plasmon needs ε₁ near −3.5 and a small ε₂.", "From 0.73 eV to 2.56 eV, ε₁ is negative for one polarisation and positive for another, and that is the widest of several such stretches. But to count as hyperbolic it has to be larger in size than ε₂ in both, and no such range is 0.05 eV wide. Within that stretch it comes nearest at 2.00 eV, where ε is 1.2 + 21i along a, −5.2 + 26i along b and 5.0 + 24i along c."]}, "run_times": {"this_property": ["r²SCAN single point with independent-particle optics (16 atoms, 240 k-points, 120-point k-mesh for the optics, 268 bands, k·p interpolation between the k-points): 8.4 min on 4 vCPUs (Intel Xeon)."]}}